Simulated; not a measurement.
{"formula": "KFeTc2O8", "space_group": "C2/m", "property": "plasma frequency and Fermi velocity", "method": {"name": "r²SCAN+U (U = 2.5 eV on Fe)", "program": "The DFT code and BoltzTraP2 26.3.1", "known_error": "In our tests on 28 metals, its plasma frequencies missed the measured ones by 13% in the median and were mostly too high, most of all in the magnets Fe and FeSn, at 1.7 and 2.6 times the measured."}, "notes": ["BoltzTraP2 interpolated the bands from 753 irreducible k-points. The sums over the Fermi surface are at 300 K, without spin–orbit coupling. The plasma frequency is Drude's, unscreened. All electrons are taken to have one mean free path λ, which isn't calculated. Correlations that make electrons heavier are left out.", "These figures depend on the U, and this method can leave a real Mott insulator metallic.", "These are the figures of the magnetic order that is given, and can change much with that order.", "The remaining notes are on the crystal's structure and ground state.", "r²SCAN+U can choose the wrong magnetic order, or give one to a crystal that really has none.", "With a U, an order of the d orbitals can distort a crystal far more than it really does."], "caution": "The crystal's structure or ground state is in some doubt; see the notes after the results.", "structure": {"cell": {"a": 9.944, "b": 5.709, "c": 7.012, "beta": 90.12}, "sites": [["K", "2a", 0, 0, 0], ["Fe", "2c", 0, 0, 0.5], ["Tc", "4i", 0.3328, 0, 0.2455], ["O", "4i", 0.1659, 0, 0.3209], ["O", "4i", 0.3362, 0, 0.0004], ["O", "8j", 0.0851, 0.2501, 0.6706]], "relaxed_in": "r²SCAN+U (U = 2.5 eV on Fe)", "starting_structure": "a calculated one from the Alexandria database"}, "values": {"plasma_frequency_eV": 1.2, "rms_fermi_velocity_1e5_m_per_s": 1.77, "resistivity_times_mean_free_path_1e-16_ohm_m2": 62.3, "lowest_plasma_frequency_eV": 0.4, "highest_plasma_frequency_eV": 1.55, "resistivity_times_mean_free_path_along_best_axis_1e-16_ohm_m2": 36.4, "resistivity_times_mean_free_path_along_worst_axis_1e-16_ohm_m2": 432, "spin_polarisation_of_current_percent": -100}, "ground_state": {"method": "r²SCAN+U", "program": "dft", "energy_above_hull_meV_per_atom": 100, "magnetic_order": "ferromagnetic", "kind_of_order_is_decided_in_this_method": false}, "notes_on_the_results": {"notes": ["The plasma frequency is 1.55 eV along b, 1.33 at 2° from the normal to the bc plane and 0.40 at 2° from c, with a root mean square of 1.20.", "The resistivity times λ is 36.4 × 10⁻¹⁶ Ω m² along b, 54.5 at 2° from the normal to the bc plane and 432 at 2° from c, with a harmonic mean of 62.3.", "The mean plasma frequency is 0.00 eV for the majority spin and 1.20 eV for the minority spin, which add in squares. In these sums the two spins have 0.00 and 0.29 states per eV and atom. With one relaxation time, the current's spin polarisation is 100%, in favour of the minority spin.", "The remaining notes are on the crystal's structure and ground state.", "The crystal's structure is within 0.1 Å of space group P-3m1.", "The crystal's relaxation began in space group P-3m1 with 12 atoms in the primitive cell, and didn't keep that symmetry.", "The magnetic order is undecided, since the lowest states are too close to rank with confidence.", "The ground state's Fermi level lies about 0.4 eV above a gap of about 0.4 eV, with 1 electron between them for every 12 atoms.", "The crystal comes out as a metal with its U, which suits insulators: a U favours moments, and an order of charges or orbitals that would open a gap can be missed."]}, "run_times": {"this_property": ["r²SCAN+U single point with band energies, 5 runs (12 atoms, 480 k-points, spin-polarised): from 26 s (bands at 320 k-points) to 71 s (bands at 753 k-points) on 16 vCPUs, summing to 3.5 min.", "BoltzTraP2, band interpolation and Boltzmann transport, 3 runs (12 atoms, 5 bands): from 3 s (114 irreducible k-points) to 5 s (753 irreducible k-points) on 4 vCPUs (AMD EPYC), summing to 11 s.", "Together these used 58 vCPU-minutes."]}}